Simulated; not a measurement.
{"series": "On CoCl₂(10-14), one Co atom takes one dmae after another", "what_changes": "their number", "about": "These values are gathered from the members' own records, and the series may have further members that aren't given here. A pair of members is compared in the methods that have both. The methods disagree on it if two put it in opposite orders, each by more than any stated margin, and it's otherwise too close to tell if one is within that margin. Signs are counted likewise. A percentage is null where the mean size is within the margin. Agreement between methods doesn't show that they're right.", "quantities": [{"quantity": "the energy to take up the last ligand from its acid, in eV", "methods_and_checks": ["A model of a step in thermal atomic layer etching. Materials and reagents are varied systematically, so this pair needn't be a known or workable etch. Each value is the energy of its equation's right side less the left, so a large positive one is a very unfavourable step. What isn't in square brackets is a gas. Each gas is the one written molecule, though some would condense or form dimers, as those of Al and Ga do strongly. Plane-wave PAW DFT, with no zero-point terms. Learned potentials proposed the structures, r²SCAN+rVV10 converged them, and any other method is a single point on those. RPBE has no dispersion term, so can put a state that dispersion binds, as it does a large adsorbed molecule, far too high. This sort missed our check against the temperatures at which chlorosilanes and TiCl₄ begin to etch fluoride powders, which tests only an order. Over 17 cases, the energy of an atom's whole removal from one flat face in r²SCAN+rVV10 put 28 of 38 like pairs (74%) in the measured order, where the mark was 75% and chance gives 50%. Those cases rest on seven slabs, and no other ligand or sort of surface was tested. With two or more ligands on the atom, one search alone can miss a far lower form. "], "members": [{"member": "1", "note": "[surface] + Hdmae → [Co with 1 dmae] + HCl. dmae is 2-dimethylaminoethoxide. HSE06-D3(BJ) is less sure here. Its own record lists a doubt.", "r²SCAN+rVV10": -0.58, "HSE06-D3(BJ)": -0.4, "rev-vdW-DF2": -0.45, "RPBE": 0.41, "ωB97M-V": -0.69}, {"member": "2", "note": "[Co with 1 dmae] + Hdmae → [Co with 2 dmae] + HCl. With 2 dmae, a form with a ligand on a neighbouring atom may lie lower. dmae is 2-dimethylaminoethoxide. HSE06-D3(BJ) is less sure here.", "r²SCAN+rVV10": -0.28, "HSE06-D3(BJ)": -0.12, "rev-vdW-DF2": -0.24, "RPBE": 0.56, "ωB97M-V": -0.36}], "agreement": {"margin": 0.03, "all methods but RPBE": {"on_each_member's_sign": {"agree": 2, "disagree": 0}, "on_each_pair's_order": {"agree": 1, "disagree": 0}}, "all methods": {"on_each_member's_sign": {"agree": 0, "disagree": 2}, "on_each_pair's_order": {"agree": 1, "disagree": 0}}, "HSE06-D3(BJ) against r²SCAN+rVV10": {"on_each_member's_sign": {"agree": 2, "disagree": 0}, "on_each_pair's_order": {"agree": 1, "disagree": 0}, "mean_difference": 0.17, "mean_absolute_difference_as_percent_of_the_mean_size": 39.5, "mean_absolute_difference_in_changes_between_members_as_percent_of_their_mean_size": 6.7}, "rev-vdW-DF2 against r²SCAN+rVV10": {"on_each_member's_sign": {"agree": 2, "disagree": 0}, "on_each_pair's_order": {"agree": 1, "disagree": 0}, "mean_difference": 0.085, "mean_absolute_difference_as_percent_of_the_mean_size": 19.8, "mean_absolute_difference_in_changes_between_members_as_percent_of_their_mean_size": 30.0}, "ωB97M-V against r²SCAN+rVV10": {"on_each_member's_sign": {"agree": 2, "disagree": 0}, "on_each_pair's_order": {"agree": 1, "disagree": 0}, "mean_difference": -0.095, "mean_absolute_difference_as_percent_of_the_mean_size": 22.1, "mean_absolute_difference_in_changes_between_members_as_percent_of_their_mean_size": 10.0}, "RPBE against r²SCAN+rVV10": {"on_each_member's_sign": {"agree": 0, "disagree": 2}, "on_each_pair's_order": {"agree": 1, "disagree": 0}, "mean_difference": 0.915, "mean_absolute_difference_as_percent_of_the_mean_size": 212.8, "mean_absolute_difference_in_changes_between_members_as_percent_of_their_mean_size": 50.0}}}, {"quantity": "the energy for the atom to leave with its ligands, in eV", "methods_and_checks": ["A model of a step in thermal atomic layer etching. Materials and reagents are varied systematically, so this pair needn't be a known or workable etch. Each value is the energy of its equation's right side less the left, so a large positive one is a very unfavourable step. What isn't in square brackets is a gas. Each gas is the one written molecule, though some would condense or form dimers, as those of Al and Ga do strongly. Plane-wave PAW DFT, with no zero-point terms. Learned potentials proposed the structures, r²SCAN+rVV10 converged them, and any other method is a single point on those. RPBE has no dispersion term, so can put a state that dispersion binds, as it does a large adsorbed molecule, far too high. This sort missed our check against the temperatures at which chlorosilanes and TiCl₄ begin to etch fluoride powders, which tests only an order. Over 17 cases, the energy of an atom's whole removal from one flat face in r²SCAN+rVV10 put 28 of 38 like pairs (74%) in the measured order, where the mark was 75% and chance gives 50%. Those cases rest on seven slabs, and no other ligand or sort of surface was tested. With two or more ligands on the atom, one search alone can miss a far lower form. "], "members": [{"member": "1", "note": "[Co with 1 dmae] → [vacancy] + CoCl(dmae). HSE06-D3(BJ) is less sure here. Its own record lists a doubt.", "r²SCAN+rVV10": 3.29, "HSE06-D3(BJ)": 3.41, "rev-vdW-DF2": 2.43, "RPBE": 0.63, "ωB97M-V": 3.76}, {"member": "2", "note": "[Co with 2 dmae] → [vacancy] + Co(dmae)₂. With 2 dmae, a form with a ligand on a neighbouring atom may lie lower. The Co ion's spin changes, on which methods differ much. HSE06-D3(BJ) is less sure here.", "r²SCAN+rVV10": 3.34, "HSE06-D3(BJ)": 3.84, "rev-vdW-DF2": 2.16, "RPBE": 0.26, "ωB97M-V": 4.21}], "agreement": {"margin": 0.03, "all methods but RPBE": {"on_each_member's_sign": {"agree": 2, "disagree": 0}, "on_each_pair's_order": {"agree": 0, "disagree": 1}}, "all methods": {"on_each_member's_sign": {"agree": 2, "disagree": 0}, "on_each_pair's_order": {"agree": 0, "disagree": 1}}, "HSE06-D3(BJ) against r²SCAN+rVV10": {"on_each_member's_sign": {"agree": 2, "disagree": 0}, "on_each_pair's_order": {"agree": 1, "disagree": 0}, "mean_difference": 0.31, "mean_absolute_difference_as_percent_of_the_mean_size": 9.4, "mean_absolute_difference_in_changes_between_members_as_percent_of_their_mean_size": 760.0}, "rev-vdW-DF2 against r²SCAN+rVV10": {"on_each_member's_sign": {"agree": 2, "disagree": 0}, "on_each_pair's_order": {"agree": 0, "disagree": 1}, "mean_difference": -1.02, "mean_absolute_difference_as_percent_of_the_mean_size": 30.8, "mean_absolute_difference_in_changes_between_members_as_percent_of_their_mean_size": 640.0}, "ωB97M-V against r²SCAN+rVV10": {"on_each_member's_sign": {"agree": 2, "disagree": 0}, "on_each_pair's_order": {"agree": 1, "disagree": 0}, "mean_difference": 0.67, "mean_absolute_difference_as_percent_of_the_mean_size": 20.2, "mean_absolute_difference_in_changes_between_members_as_percent_of_their_mean_size": 800.0}, "RPBE against r²SCAN+rVV10": {"on_each_member's_sign": {"agree": 2, "disagree": 0}, "on_each_pair's_order": {"agree": 0, "disagree": 1}, "mean_difference": -2.87, "mean_absolute_difference_as_percent_of_the_mean_size": 86.6, "mean_absolute_difference_in_changes_between_members_as_percent_of_their_mean_size": 840.0}}}, {"quantity": "the energy of the whole removal from this site, in eV", "methods_and_checks": ["A model of a step in thermal atomic layer etching. Materials and reagents are varied systematically, so this pair needn't be a known or workable etch. Each value is the energy of its equation's right side less the left, so a large positive one is a very unfavourable step. What isn't in square brackets is a gas. Each gas is the one written molecule, though some would condense or form dimers, as those of Al and Ga do strongly. Plane-wave PAW DFT, with no zero-point terms. Learned potentials proposed the structures, r²SCAN+rVV10 converged them, and any other method is a single point on those. RPBE has no dispersion term, so can put a state that dispersion binds, as it does a large adsorbed molecule, far too high. This sort missed our check against the temperatures at which chlorosilanes and TiCl₄ begin to etch fluoride powders, which tests only an order. Over 17 cases, the energy of an atom's whole removal from one flat face in r²SCAN+rVV10 put 28 of 38 like pairs (74%) in the measured order, where the mark was 75% and chance gives 50%. Those cases rest on seven slabs, and no other ligand or sort of surface was tested. With two or more ligands on the atom, one search alone can miss a far lower form. "], "members": [{"member": "1", "note": "[surface] + Hdmae → [vacancy] + CoCl(dmae) + HCl. HSE06-D3(BJ) is less sure here. Its own record lists a doubt.", "r²SCAN+rVV10": 2.71, "HSE06-D3(BJ)": 3.01, "rev-vdW-DF2": 1.98, "RPBE": 1.05, "ωB97M-V": 3.07}, {"member": "2", "note": "[surface] + 2 Hdmae → [vacancy] + Co(dmae)₂ + 2 HCl. The Co ion's spin changes, on which methods differ much. HSE06-D3(BJ) is less sure here.", "r²SCAN+rVV10": 2.49, "HSE06-D3(BJ)": 3.32, "rev-vdW-DF2": 1.47, "RPBE": 1.24, "ωB97M-V": 3.16}], "agreement": {"margin": 0.03, "all methods but RPBE": {"on_each_member's_sign": {"agree": 2, "disagree": 0}, "on_each_pair's_order": {"agree": 0, "disagree": 1}}, "all methods": {"on_each_member's_sign": {"agree": 2, "disagree": 0}, "on_each_pair's_order": {"agree": 0, "disagree": 1}}, "HSE06-D3(BJ) against r²SCAN+rVV10": {"on_each_member's_sign": {"agree": 2, "disagree": 0}, "on_each_pair's_order": {"agree": 0, "disagree": 1}, "mean_difference": 0.565, "mean_absolute_difference_as_percent_of_the_mean_size": 21.7, "mean_absolute_difference_in_changes_between_members_as_percent_of_their_mean_size": 240.9}, "rev-vdW-DF2 against r²SCAN+rVV10": {"on_each_member's_sign": {"agree": 2, "disagree": 0}, "on_each_pair's_order": {"agree": 1, "disagree": 0}, "mean_difference": -0.875, "mean_absolute_difference_as_percent_of_the_mean_size": 33.7, "mean_absolute_difference_in_changes_between_members_as_percent_of_their_mean_size": 131.8}, "ωB97M-V against r²SCAN+rVV10": {"on_each_member's_sign": {"agree": 2, "disagree": 0}, "on_each_pair's_order": {"agree": 0, "disagree": 1}, "mean_difference": 0.515, "mean_absolute_difference_as_percent_of_the_mean_size": 19.8, "mean_absolute_difference_in_changes_between_members_as_percent_of_their_mean_size": 140.9}, "RPBE against r²SCAN+rVV10": {"on_each_member's_sign": {"agree": 2, "disagree": 0}, "on_each_pair's_order": {"agree": 0, "disagree": 1}, "mean_difference": -1.46, "mean_absolute_difference_as_percent_of_the_mean_size": 56.0, "mean_absolute_difference_in_changes_between_members_as_percent_of_their_mean_size": 186.4}}}, {"quantity": "the energy of the whole removal from the bulk crystal, in eV", "methods_and_checks": ["A model of a step in thermal atomic layer etching. Materials and reagents are varied systematically, so this pair needn't be a known or workable etch. Each value is the energy of its equation's right side less the left, so a large positive one is a very unfavourable step. What isn't in square brackets is a gas. Each gas is the one written molecule, though some would condense or form dimers, as those of Al and Ga do strongly. Plane-wave PAW DFT, with no zero-point terms. Learned potentials proposed the structures, r²SCAN+rVV10 converged them, and any other method is a single point on those. RPBE has no dispersion term, so can put a state that dispersion binds, as it does a large adsorbed molecule, far too high. This sort missed our check against the temperatures at which chlorosilanes and TiCl₄ begin to etch fluoride powders, which tests only an order. Over 17 cases, the energy of an atom's whole removal from one flat face in r²SCAN+rVV10 put 28 of 38 like pairs (74%) in the measured order, where the mark was 75% and chance gives 50%. Those cases rest on seven slabs, and no other ligand or sort of surface was tested. With two or more ligands on the atom, one search alone can miss a far lower form. "], "members": [{"member": "1", "note": "[Co's share of the crystal] + Hdmae → CoCl(dmae) + HCl. Its own record lists a doubt.", "r²SCAN+rVV10": 2.17, "HSE06-D3(BJ)": 2.34, "rev-vdW-DF2": 1.75, "RPBE": 0.94, "ωB97M-V": 2.34}, {"member": "2", "note": "[Co's share of the crystal] + 2 Hdmae → Co(dmae)₂ + 2 HCl. The Co ion's spin changes, on which methods differ much.", "r²SCAN+rVV10": 1.94, "HSE06-D3(BJ)": 2.65, "rev-vdW-DF2": 1.24, "RPBE": 1.13, "ωB97M-V": 2.43}], "agreement": {"margin": 0.03, "all methods but RPBE": {"on_each_member's_sign": {"agree": 2, "disagree": 0}, "on_each_pair's_order": {"agree": 0, "disagree": 1}}, "all methods": {"on_each_member's_sign": {"agree": 2, "disagree": 0}, "on_each_pair's_order": {"agree": 0, "disagree": 1}}, "HSE06-D3(BJ) against r²SCAN+rVV10": {"on_each_member's_sign": {"agree": 2, "disagree": 0}, "on_each_pair's_order": {"agree": 0, "disagree": 1}, "mean_difference": 0.44, "mean_absolute_difference_as_percent_of_the_mean_size": 21.4, "mean_absolute_difference_in_changes_between_members_as_percent_of_their_mean_size": 234.8}, "rev-vdW-DF2 against r²SCAN+rVV10": {"on_each_member's_sign": {"agree": 2, "disagree": 0}, "on_each_pair's_order": {"agree": 1, "disagree": 0}, "mean_difference": -0.56, "mean_absolute_difference_as_percent_of_the_mean_size": 27.3, "mean_absolute_difference_in_changes_between_members_as_percent_of_their_mean_size": 121.7}, "ωB97M-V against r²SCAN+rVV10": {"on_each_member's_sign": {"agree": 2, "disagree": 0}, "on_each_pair's_order": {"agree": 0, "disagree": 1}, "mean_difference": 0.33, "mean_absolute_difference_as_percent_of_the_mean_size": 16.1, "mean_absolute_difference_in_changes_between_members_as_percent_of_their_mean_size": 139.1}, "RPBE against r²SCAN+rVV10": {"on_each_member's_sign": {"agree": 2, "disagree": 0}, "on_each_pair's_order": {"agree": 0, "disagree": 1}, "mean_difference": -1.02, "mean_absolute_difference_as_percent_of_the_mean_size": 49.6, "mean_absolute_difference_in_changes_between_members_as_percent_of_their_mean_size": 182.6}}}]}